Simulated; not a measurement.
{"formula": "Ba11W4O23", "space_group": "P1", "property": "band gap", "method": {"name": "HSE06, without phonons or spin–orbit coupling, but for the values that name the coupling", "program": "dft"}, "notes": ["The change that spin–orbit coupling makes to the gap is from HSE06 made self-consistent with it."], "caution": "The crystal's structure or ground state is in some doubt; see the notes after the results.", "structure": {"cell": {"a": 12.037, "b": 12.253, "c": 12.359, "alpha": 60.48, "beta": 60.45, "gamma": 60.98}, "sites": [["Ba", "1a", 0, 0, 0], ["Ba", "1a", 0.0097, 0.9262, 0.5585], ["Ba", "1a", 0.0139, 0.5412, 0.5652], ["Ba", "1a", 0.0753, 0.1545, 0.1951], ["Ba", "1a", 0.0914, 0.5957, 0.1914], ["Ba", "1a", 0.0986, 0.1622, 0.6096], ["Ba", "1a", 0.2273, 0.767, 0.7845], ["Ba", "1a", 0.2274, 0.7868, 0.2522], ["Ba", "1a", 0.222, 0.2249, 0.8208], ["Ba", "1a", 0.3398, 0.1974, 0.2483], ["Ba", "1a", 0.3875, 0.5225, 0.5822], ["Ba", "1a", 0.4942, 0.5147, 1.0007], ["Ba", "1a", 0.4862, 0.9486, 0.56], ["Ba", "1a", 0.4986, 0.9649, 0.0317], ["Ba", "1a", 0.6213, 0.1531, 0.6222], ["Ba", "1a", 0.6511, 0.5637, 0.2038], ["Ba", "1a", 0.7243, 0.2137, 0.2356], ["Ba", "1a", 0.6627, 0.5703, 0.6161], ["Ba", "1a", 0.7144, 0.2157, 0.8433], ["Ba", "1a", 0.7175, 0.7442, 0.8085], ["Ba", "1a", 0.7251, 0.8121, 0.2447], ["Ba", "1a", 1.0028, 0.5286, 0.9675], ["W", "1a", 0.3587, 0.3679, 0.9142], ["W", "1a", 0.3589, 0.8706, 0.9078], ["W", "1a", 0.3692, 0.3677, 0.4036], ["W", "1a", 0.3665, 0.8574, 0.4085], ["W", "1a", 0.8528, 0.8765, 0.4058], ["W", "1a", 0.8627, 0.873, 0.8999], ["W", "1a", 0.8629, 0.3729, 0.9006], ["W", "1a", 0.8802, 0.3684, 0.4011], ["O", "1a", 0.2579, 0.5222, 0.3254], ["O", "1a", 0.2476, -0.0175, 0.019], ["O", "1a", 0.252, 0.5292, 0.8163], ["O", "1a", 0.3311, 0.2119, 0.4754], ["O", "1a", 0.2891, 0.4368, 0.0548], ["O", "1a", 0.2384, -0.0469, 0.5306], ["O", "1a", 0.2367, 0.7673, 1.0141], ["O", "1a", 0.246, 0.7604, 0.4717], ["O", "1a", 0.2512, -0.0133, 0.792], ["O", "1a", 0.2099, 0.3019, -0.0021], ["O", "1a", 0.0061, 0.4474, 0.8113], ["O", "1a", 0.2894, -0.0148, 0.2705], ["O", "1a", 0.5174, 0.3743, 0.407], ["O", "1a", 0.2663, 0.3947, 0.5694], ["O", "1a", 0.4454, 0.7278, 0.5459], ["O", "1a", 0.4646, 0.7543, 0.0252], ["O", "1a", 0.5032, 0.4424, 0.8238], ["O", "1a", 0.4783, -0.023, 0.8019], ["O", "1a", 0.4289, 0.2934, 0.7761], ["O", "1a", 0.467, 0.2064, 0.0071], ["O", "1a", 0.4718, 0.3312, 0.2434], ["O", "1a", 0.469, 0.7585, 0.7989], ["O", "1a", 0.4834, -0.0421, 0.3414], ["O", "1a", 0.4999, 0.7565, 0.2917], ["O", "1a", 0.8314, 0.3139, 0.3157], ["O", "1a", 0.7037, 0.0171, 0.473], ["O", "1a", 0.7292, 0.7828, 0.4745], ["O", "1a", 0.737, 0.3424, 0.5541], ["O", "1a", 0.7449, -0.0191, 0.0098], ["O", "1a", 0.7509, 0.7591, 0.007], ["O", "1a", 0.7551, -0.018, 0.7828], ["O", "1a", 0.7188, 0.3004, 0.9931], ["O", "1a", 0.7648, 0.4861, 1.0091], ["O", "1a", 0.775, 0.5141, 0.7737], ["O", "1a", 0.857, 0.5337, 0.2698], ["O", "1a", 0.8173, 0.9712, 0.2416], ["O", "1a", 0.8933, 0.7836, 0.5676], ["O", "1a", 0.9412, 0.4307, 0.4702], ["O", "1a", 0.9737, 0.7696, 0.0119], ["O", "1a", 0.9718, -0.0103, 0.7909], ["O", "1a", 0.9795, 0.7614, 0.7939], ["O", "1a", 0.9813, 0.9642, 0.3402], ["O", "1a", 0.9966, 0.7407, 0.3335], ["O", "1a", 0.954, 0.2344, 1.0261], ["O", "1a", 1.0413, 0.2308, 0.387], ["O", "1a", 0.9569, 0.26, 0.7953]], "relaxed_in": "r²SCAN", "starting_structure": "a calculated one from the Materials Project"}, "values": {"band_gap_eV": 4.59, "gap_type": "direct", "valence_top_at": "Γ", "conduction_bottom_at": "Γ", "least_direct_gap_eV": 4.59, "band_gap_with_spin_orbit_eV": 4.55, "least_direct_gap_with_spin_orbit_eV": 4.55}, "ground_state": {"method": "r²SCAN", "program": "dft", "energy_above_hull_meV_per_atom": 5, "band_gap_eV": 3.58, "band_gap_with_spin_orbit_eV": 3.53, "magnetic_order": "none"}, "notes_on_the_results": {"notes": ["The remaining notes are on the crystal's structure and ground state.", "The crystal's relaxation moved far from the starting structure."], "on_the_method": {"known_error": "In our tests on 35 oxides of early transition metals to which it gave over 4 eV, HSE06's gap was always wider than the measured one, mostly an edge of absorption, by 1.0 eV on average."}}, "run_times": {"this_property": ["HSE06 single point with band energies, 2 runs (76 atoms, 4 k-points): 58 s (bands at 1 k-point) and 3.4 min (bands at 7 k-points) on 32 vCPUs (AMD EPYC).", "HSE06+SOC single point with band energies (76 atoms, 4 k-points, bands at 1 k-point): 8.0 min on 32 vCPUs (AMD EPYC).", "Together these used 6.6 vCPU-hours."]}}